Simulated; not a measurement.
{"formula": "Pd5Pt6Al", "space_group": "Cmmm", "property": "electric field gradients and quadrupole couplings", "method": {"name": "r²SCAN", "program": "our DFT code", "known_error": "In our tests on 74 crystals, none a known magnet or with a U, 83 quadrupole couplings lay typically 10% from the measured ones, but small ones can be far off, and in four salts with nearly degenerate d orbitals Fe's Mössbauer splittings were mostly 1.6 to 3 times too large."}, "notes": ["The gradients are for atoms at rest. Vzz is the tensor's principal value of largest size. A coupling is the size of eQVzz/h, for the isotope's tabulated quadrupole moment Q (Stone, IAEA, INDC(NDS)-0833, 2021). A site's number counts its element's sites in the structure's order. The gradients are calculated with harder PAW data than usual, which can change the gradients at elements other than Pt by about a tenth.", "Spin–orbit coupling is left out, which can move the gradients at and beside Pt. In our tests it moved some heavy elements' by next to nothing, and Bi's in Bi₂Se₃ by over half."], "caution": "Some of these results are doubtful; see the notes after them.", "structure": {"cell": {"a": 3.883, "b": 11.769, "c": 7.836}, "sites": [["Pd", "2a", 0, 0, 0], ["Pd", "4i", 0, 0.3348, 0], ["Pd", "4j", 0, 0.3357, 0.5], ["Pt", "4l", 0, 0.5, 0.2591], ["Pt", "8n", 0, 0.165, 0.2531], ["Al", "2d", 0, 0, 0.5]], "relaxed_in": "r²SCAN", "starting_structure": "a guess, made by putting other elements into another crystal's structure, and relaxing or resizing it with learned potentials"}, "values": {"sites": {"Pd1": {"Vzz_1e21_V_per_m2": 2.6, "asymmetry": 0.69, "isotope": "105Pd", "quadrupole_coupling_size_MHz": 41.5, "highest_NQR_line_MHz": 11.5}, "Pd2": {"Vzz_1e21_V_per_m2": -1.88, "asymmetry": 0.08, "isotope": "105Pd", "quadrupole_coupling_size_MHz": 30.0, "highest_NQR_line_MHz": 8.98}, "Pd3": {"Vzz_1e21_V_per_m2": 1.16, "asymmetry": 0.25, "isotope": "105Pd", "quadrupole_coupling_size_MHz": 18.5, "highest_NQR_line_MHz": 5.48}, "Al": {"Vzz_1e21_V_per_m2": 0.35, "asymmetry": 0.94, "isotope": "27Al", "quadrupole_coupling_size_MHz": 1.25, "highest_NQR_line_MHz": 0.334}}}, "ground_state": {"method": "r²SCAN", "program": "our DFT code", "energy_above_hull_meV_per_atom": 8, "magnetic_order": "ferromagnetic", "kind_of_order_is_decided_in_this_method": false}, "notes_on_the_results": {"notes": ["The run for the nuclei lost most of the crystal's weak moments, so its values aren't those of the magnetic state.", "At Pt1, a coarser mesh of k-points changes the gradient by 17%.", "At Pt2, a coarser mesh of k-points changes the gradient by 16%.", "By Löwdin's projections, Pt1's d orbitals hold 8.99 electrons, and dxy + dx²−y² − (dxz + dyz)/2 − dz² is +0.07, with z along the axis of Vzz; Pt2's d orbitals hold 8.99 electrons, and dxy + dx²−y² − (dxz + dyz)/2 − dz² is −0.04, with z along the axis of Vzz. These counts move charge from anions to cations, so they compare only between sites with like neighbours, and to about 0.03 electron. A positive imbalance makes Vzz more positive, but uneven p orbitals, which aren't counted, often outweigh it.", "The gradient at Pd1, Pd2, Pd3, Pt1 and Pt2 is what is left of large parts that cancel. In our repeats of gradients over 0.3 × 10²¹ V/m² that passed our other checks, our DFT code's and VASP's sizes differed by over a quarter at 3 of 36 sites of Pd and 12 of 55 of Pt.", "At Pd1, Pd2, Pd3 and Al, a coarser mesh of k-points may change the gradient by up to a quarter, or by 0.04 × 10²¹ V/m² where it is small.", "Where the asymmetry is near 1, Vzz's sign and axis say little.", "The remaining notes are on the crystal's structure and ground state.", "The magnetic order is undecided, since the lowest states are too close to rank with confidence. DFT often gives a metal weak moments that the real one lacks, so this one's may not be real.", "The moments vanish in a run with spin–orbit coupling, so the magnetic order that is given may exist only without it."]}, "run_times": {"this_property": ["Our DFT code, r²SCAN single point with electric field gradients, 2 runs (12 atoms, spin-polarised, 800 eV cutoff): 2.2 min (540 k-points) and 3.4 min (1,024 k-points) on 16 vCPUs (AMD EPYC).", "Our DFT code, r²SCAN single point (12 atoms, 540 k-points, spin-polarised): 89 s on 16 vCPUs (AMD EPYC).", "Together these used 1.9 vCPU-hours."]}}